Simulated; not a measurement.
{"formula": "Cs2MnO4", "space_group": "Pnma", "property": "infrared spectrum", "method": {"name": "r²SCAN+U (U = 1.7 eV on Mn), from the harmonic vibrations at Γ and the Born charges, with those charges from Berry phases, and with the electronic permittivity in HSE06", "program": "dft", "known_error": "In our tests of r²SCAN on 200 measured infrared and Raman lines of 41 crystals, half of the frequencies were within 1.6% and nine in ten within 7%, soft ones worst, but no intensity was compared with a measurement; none of those tests was on a magnet."}, "notes": ["In our tests HSE06's electronic permittivity was 5% below the measured one in MnO, and 7 to 25% below PBEsol+U's in four oxides.", "By symmetry, the optical modes are 13Ag + 8B1g + 13B2g + 8B3g, seen in Raman spectra alone; 12B1u + 7B2u + 12B3u, seen in infrared spectra alone; and 8Au, seen in neither.", "Only a few kinds of bond are examined in naming a mode's motion, so it may also stretch others.", "The lines are at their harmonic, transverse frequencies. Stability away from Γ wasn't calculated. Intensities are areas, averaged over directions and for a mole of the formula as it's written. A relative one has the largest as 100, and is null where symmetry forbids the line. Brackets give the direction of the field that is absorbed. Only the main shares of the kinetic energy are given.", "The remaining notes are on the crystal's structure and ground state.", "In our tests on oxides, the gap in r²SCAN with a U missed measured ones by 0.5 eV on average, and was about as often too wide as too narrow.", "r²SCAN+U can choose the wrong magnetic order, or give one to a crystal that really has none."], "caution": "Some of these results are doubtful; see the notes after them.", "values": {"infrared_active_lines": 31, "strongest_line_cm-1": 848, "its_intensity_km_per_mol": 770, "total_intensity_km_per_mol": 2349, "highest_polar_longitudinal_frequency_cm-1": 941, "lines": [{"frequency_cm-1": 32, "symmetry": "Ag", "relative_intensity": null, "raman_active": true, "kinetic_energy": "Cs 73%, O 19%"}, {"frequency_cm-1": 39, "symmetry": "B1u (∥ c)", "relative_intensity": 0, "raman_active": false, "kinetic_energy": "Cs 81%"}, {"frequency_cm-1": 43, "symmetry": "Au", "relative_intensity": null, "raman_active": false, "kinetic_energy": "Cs 68%, O 19%"}, {"frequency_cm-1": 44, "symmetry": "B1g", "relative_intensity": null, "raman_active": true, "kinetic_energy": "Cs 78%"}, {"frequency_cm-1": 45, "symmetry": "B3g", "relative_intensity": null, "raman_active": true, "kinetic_energy": "Cs 83%"}, {"frequency_cm-1": 49, "symmetry": "B2g", "relative_intensity": null, "raman_active": true, "kinetic_energy": "Cs 94%"}, {"frequency_cm-1": 52, "symmetry": "Au", "relative_intensity": null, "raman_active": false, "kinetic_energy": "Cs 92%"}, {"frequency_cm-1": 53, "symmetry": "Ag", "relative_intensity": null, "raman_active": true, "kinetic_energy": "Cs 99%"}, {"frequency_cm-1": 53, "symmetry": "B1g", "relative_intensity": null, "raman_active": true, "kinetic_energy": "Cs 85%"}, {"frequency_cm-1": 53, "symmetry": "B3u (∥ a)", "relative_intensity": 0, "raman_active": false, "kinetic_energy": "Cs 98%"}, {"frequency_cm-1": 54, "symmetry": "Ag", "relative_intensity": null, "raman_active": true, "kinetic_energy": "Cs 73%"}, {"frequency_cm-1": 57, "symmetry": "B3g", "relative_intensity": null, "raman_active": true, "kinetic_energy": "Cs 89%"}, {"frequency_cm-1": 57, "symmetry": "B2g", "relative_intensity": null, "raman_active": true, "kinetic_energy": "Cs 97%"}, {"frequency_cm-1": 60, "symmetry": "Ag", "relative_intensity": null, "raman_active": true, "kinetic_energy": "Cs 94%"}, {"frequency_cm-1": 63, "symmetry": "B1u (∥ c)", "relative_intensity": 0, "raman_active": false, "kinetic_energy": "Cs 89%"}, {"frequency_cm-1": 64, "symmetry": "B3u (∥ a)", "relative_intensity": 0, "raman_active": false, "kinetic_energy": "Cs 98%"}, {"frequency_cm-1": 65, "symmetry": "B2u (∥ b)", "relative_intensity": 0, "raman_active": false, "kinetic_energy": "Cs 96%"}, {"frequency_cm-1": 66, "symmetry": "B3u (∥ a)", "relative_intensity": 0, "raman_active": false, "kinetic_energy": "Cs 90%"}, {"frequency_cm-1": 69, "symmetry": "B2g", "relative_intensity": null, "raman_active": true, "kinetic_energy": "Cs 77%"}, {"frequency_cm-1": 76, "symmetry": "B2u (∥ b)", "relative_intensity": 7, "raman_active": false, "kinetic_energy": "O 67%, Cs 19%"}, {"frequency_cm-1": 79, "symmetry": "B2g", "relative_intensity": null, "raman_active": true, "kinetic_energy": "Cs 90%"}, {"frequency_cm-1": 80, "symmetry": "Au", "relative_intensity": null, "raman_active": false, "kinetic_energy": "O 56%, Cs 27%, Mn 17%"}, {"frequency_cm-1": 82, "symmetry": "B1u (∥ c)", "relative_intensity": 0, "raman_active": false, "kinetic_energy": "Cs 84%"}, {"frequency_cm-1": 83, "symmetry": "B3g", "relative_intensity": null, "raman_active": true, "kinetic_energy": "O 70%, Mn 22%"}, {"frequency_cm-1": 88, "symmetry": "B1g", "relative_intensity": null, "raman_active": true, "kinetic_energy": "O 60%, Cs 22%, Mn 18%"}, {"frequency_cm-1": 92, "symmetry": "Ag", "relative_intensity": null, "raman_active": true, "kinetic_energy": "O 46%, Mn 36%, Cs 18%", "motion": "shifts MnO₄ groups"}, {"frequency_cm-1": 93, "symmetry": "B1u (∥ c)", "relative_intensity": 8, "raman_active": false, "kinetic_energy": "O 38%, Cs 35%, Mn 26%", "motion": "shifts MnO₄ groups"}, {"frequency_cm-1": 100, "symmetry": "B2g", "relative_intensity": null, "raman_active": true, "kinetic_energy": "O 54%, Mn 31%, Cs 15%", "motion": "shifts MnO₄ groups"}, {"frequency_cm-1": 101, "symmetry": "Au", "relative_intensity": null, "raman_active": false, "kinetic_energy": "O 92%", "motion": "turns MnO₄ groups"}, {"frequency_cm-1": 101, "symmetry": "B1u (∥ c)", "relative_intensity": 3, "raman_active": false, "kinetic_energy": "O 57%, Cs 25%, Mn 18%"}, {"frequency_cm-1": 102, "symmetry": "B3u (∥ a)", "relative_intensity": 9, "raman_active": false, "kinetic_energy": "O 48%, Mn 27%, Cs 25%", "motion": "shifts MnO₄ groups"}, {"frequency_cm-1": 104, "symmetry": "Ag", "relative_intensity": null, "raman_active": true, "kinetic_energy": "O 43%, Mn 31%, Cs 27%", "motion": "shifts MnO₄ groups"}, {"frequency_cm-1": 104, "symmetry": "B2u (∥ b)", "relative_intensity": 0, "raman_active": false, "kinetic_energy": "O 97%", "motion": "turns MnO₄ groups"}, {"frequency_cm-1": 105, "symmetry": "B2g", "relative_intensity": null, "raman_active": true, "kinetic_energy": "O 53%, Mn 36%", "motion": "shifts MnO₄ groups"}, {"frequency_cm-1": 106, "symmetry": "B3g", "relative_intensity": null, "raman_active": true, "kinetic_energy": "O 75%", "motion": "turns MnO₄ groups"}, {"frequency_cm-1": 109, "symmetry": "B2u (∥ b)", "relative_intensity": 7, "raman_active": false, "kinetic_energy": "O 73%", "motion": "turns MnO₄ groups"}, {"frequency_cm-1": 110, "symmetry": "B3u (∥ a)", "relative_intensity": 0, "raman_active": false, "kinetic_energy": "O 66%, Mn 27%"}, {"frequency_cm-1": 111, "symmetry": "B3g", "relative_intensity": null, "raman_active": true, "kinetic_energy": "O 92%", "motion": "turns MnO₄ groups"}, {"frequency_cm-1": 112, "symmetry": "B1g", "relative_intensity": null, "raman_active": true, "kinetic_energy": "O 82%", "motion": "turns MnO₄ groups"}, {"frequency_cm-1": 114, "symmetry": "B1g", "relative_intensity": null, "raman_active": true, "kinetic_energy": "O 93%", "motion": "turns MnO₄ groups"}, {"frequency_cm-1": 115, "symmetry": "Au", "relative_intensity": null, "raman_active": false, "kinetic_energy": "O 84%", "motion": "turns MnO₄ groups"}, {"frequency_cm-1": 119, "symmetry": "B1u (∥ c)", "relative_intensity": 1, "raman_active": false, "kinetic_energy": "O 72%, Cs 16%", "motion": "turns MnO₄ groups"}, {"frequency_cm-1": 120, "symmetry": "Ag", "relative_intensity": null, "raman_active": true, "kinetic_energy": "O 80%, Cs 16%", "motion": "turns MnO₄ groups"}, {"frequency_cm-1": 124, "symmetry": "B3u (∥ a)", "relative_intensity": 2, "raman_active": false, "kinetic_energy": "O 69%, Mn 19%"}, {"frequency_cm-1": 125, "symmetry": "B2g", "relative_intensity": null, "raman_active": true, "kinetic_energy": "O 71%, Cs 16%", "motion": "turns MnO₄ groups"}, {"frequency_cm-1": 250, "symmetry": "B2u (∥ b)", "relative_intensity": 0, "raman_active": false, "kinetic_energy": "O 98%", "motion": "bends MnO₄ groups"}, {"frequency_cm-1": 251, "symmetry": "Au", "relative_intensity": null, "raman_active": false, "kinetic_energy": "O 99%", "motion": "bends MnO₄ groups"}, {"frequency_cm-1": 258, "symmetry": "B1g", "relative_intensity": null, "raman_active": true, "kinetic_energy": "O 99%", "motion": "bends MnO₄ groups"}, {"frequency_cm-1": 265, "symmetry": "B3g", "relative_intensity": null, "raman_active": true, "kinetic_energy": "O 99%", "motion": "bends MnO₄ groups"}, {"frequency_cm-1": 342, "symmetry": "Au", "relative_intensity": null, "raman_active": false, "kinetic_energy": "O 72%, Mn 28%", "motion": "bends MnO₄ groups"}, {"frequency_cm-1": 342, "symmetry": "B2u (∥ b)", "relative_intensity": 7, "raman_active": false, "kinetic_energy": "O 72%, Mn 28%", "motion": "bends MnO₄ groups"}, {"frequency_cm-1": 346, "symmetry": "B3u (∥ a)", "relative_intensity": 4, "raman_active": false, "kinetic_energy": "O 75%, Mn 25%", "motion": "bends MnO₄ groups"}, {"frequency_cm-1": 346, "symmetry": "B1u (∥ c)", "relative_intensity": 2, "raman_active": false, "kinetic_energy": "O 77%, Mn 22%", "motion": "bends MnO₄ groups"}, {"frequency_cm-1": 347, "symmetry": "B1g", "relative_intensity": null, "raman_active": true, "kinetic_energy": "O 73%, Mn 27%", "motion": "bends MnO₄ groups"}, {"frequency_cm-1": 347, "symmetry": "B3g", "relative_intensity": null, "raman_active": true, "kinetic_energy": "O 73%, Mn 27%", "motion": "bends MnO₄ groups"}, {"frequency_cm-1": 350, "symmetry": "Ag", "relative_intensity": null, "raman_active": true, "kinetic_energy": "O 79%, Mn 20%", "motion": "bends MnO₄ groups"}, {"frequency_cm-1": 353, "symmetry": "Ag", "relative_intensity": null, "raman_active": true, "kinetic_energy": "O 95%", "motion": "bends MnO₄ groups"}, {"frequency_cm-1": 355, "symmetry": "B3u (∥ a)", "relative_intensity": 0, "raman_active": false, "kinetic_energy": "O 99%", "motion": "bends MnO₄ groups"}, {"frequency_cm-1": 355, "symmetry": "B2g", "relative_intensity": null, "raman_active": true, "kinetic_energy": "O 96%", "motion": "bends MnO₄ groups"}, {"frequency_cm-1": 362, "symmetry": "B2g", "relative_intensity": null, "raman_active": true, "kinetic_energy": "O 81%, Mn 19%", "motion": "bends MnO₄ groups"}, {"frequency_cm-1": 364, "symmetry": "B1u (∥ c)", "relative_intensity": 0, "raman_active": false, "kinetic_energy": "O 96%", "motion": "bends MnO₄ groups"}, {"frequency_cm-1": 400, "symmetry": "B2g", "relative_intensity": null, "raman_active": true, "kinetic_energy": "O 80%, Mn 20%", "motion": "bends MnO₄ groups"}, {"frequency_cm-1": 401, "symmetry": "B1u (∥ c)", "relative_intensity": 0, "raman_active": false, "kinetic_energy": "O 79%, Mn 21%", "motion": "bends MnO₄ groups"}, {"frequency_cm-1": 402, "symmetry": "Ag", "relative_intensity": null, "raman_active": true, "kinetic_energy": "O 80%, Mn 20%", "motion": "bends MnO₄ groups"}, {"frequency_cm-1": 407, "symmetry": "B3u (∥ a)", "relative_intensity": 0, "raman_active": false, "kinetic_energy": "O 79%, Mn 21%", "motion": "bends MnO₄ groups"}, {"frequency_cm-1": 848, "symmetry": "B2u (∥ b)", "relative_intensity": 100, "raman_active": false, "kinetic_energy": "O 72%, Mn 28%", "motion": "stretches Mn–O antisymmetrically"}, {"frequency_cm-1": 848, "symmetry": "Au", "relative_intensity": null, "raman_active": false, "kinetic_energy": "O 72%, Mn 28%", "motion": "stretches Mn–O antisymmetrically"}, {"frequency_cm-1": 849, "symmetry": "B1g", "relative_intensity": null, "raman_active": true, "kinetic_energy": "O 71%, Mn 28%", "motion": "stretches Mn–O antisymmetrically"}, {"frequency_cm-1": 852, "symmetry": "B3g", "relative_intensity": null, "raman_active": true, "kinetic_energy": "O 72%, Mn 28%", "motion": "stretches Mn–O antisymmetrically"}, {"frequency_cm-1": 853, "symmetry": "B1u (∥ c)", "relative_intensity": 33, "raman_active": false, "kinetic_energy": "O 78%, Mn 22%", "motion": "stretches Mn–O antisymmetrically"}, {"frequency_cm-1": 856, "symmetry": "Ag", "relative_intensity": null, "raman_active": true, "kinetic_energy": "O 73%, Mn 27%", "motion": "stretches Mn–O antisymmetrically"}, {"frequency_cm-1": 859, "symmetry": "B3u (∥ a)", "relative_intensity": 20, "raman_active": false, "kinetic_energy": "O 91%", "motion": "stretches Mn–O"}, {"frequency_cm-1": 861, "symmetry": "B2g", "relative_intensity": null, "raman_active": true, "kinetic_energy": "O 77%, Mn 23%", "motion": "stretches Mn–O antisymmetrically"}, {"frequency_cm-1": 866, "symmetry": "B1u (∥ c)", "relative_intensity": 9, "raman_active": false, "kinetic_energy": "O 94%", "motion": "stretches Mn–O"}, {"frequency_cm-1": 866, "symmetry": "B2g", "relative_intensity": null, "raman_active": true, "kinetic_energy": "O 94%", "motion": "stretches Mn–O"}, {"frequency_cm-1": 868, "symmetry": "Ag", "relative_intensity": null, "raman_active": true, "kinetic_energy": "O 98%", "motion": "stretches Mn–O symmetrically"}, {"frequency_cm-1": 870, "symmetry": "B3u (∥ a)", "relative_intensity": 49, "raman_active": false, "kinetic_energy": "O 80%, Mn 20%", "motion": "stretches Mn–O"}, {"frequency_cm-1": 912, "symmetry": "Ag", "relative_intensity": null, "raman_active": true, "kinetic_energy": "O 66%, Mn 34%", "motion": "stretches Mn–O antisymmetrically"}, {"frequency_cm-1": 915, "symmetry": "B1u (∥ c)", "relative_intensity": 29, "raman_active": false, "kinetic_energy": "O 67%, Mn 33%", "motion": "stretches Mn–O antisymmetrically"}, {"frequency_cm-1": 925, "symmetry": "B2g", "relative_intensity": null, "raman_active": true, "kinetic_energy": "O 67%, Mn 33%", "motion": "stretches Mn–O antisymmetrically"}, {"frequency_cm-1": 930, "symmetry": "B3u (∥ a)", "relative_intensity": 11, "raman_active": false, "kinetic_energy": "O 68%, Mn 32%", "motion": "stretches Mn–O antisymmetrically"}]}, "structure": {"cell": {"a": 8.421, "b": 6.307, "c": 11.141}, "sites": [["Cs", "4c", 0.0143, 0.25, 0.1939], ["Cs", "4c", 0.3321, 0.25, 0.9099], ["Mn", "4c", 0.2641, 0.25, 0.5804], ["O", "4c", 0.2075, 0.25, 0.439], ["O", "4c", 0.4583, 0.25, 0.5849], ["O", "8d", 0.1929, 0.0387, 0.6475]], "relaxed_in": "r²SCAN+U (U = 1.7 eV on Mn)", "starting_structure": "a measured one from the Crystallography Open Database"}, "ground_state": {"method": "r²SCAN+U", "program": "dft", "energy_above_hull_meV_per_atom": 0, "magnetic_order": "ferromagnetic", "kind_of_order_is_decided_in_this_method": false}, "notes_on_the_results": {"notes": ["Those differ slightly, which adds to the error of any difference between the runs, and can by itself fail a check.", "The Born charges, as means over directions and each element's atoms, are 1.41 for Cs, 2.69 for Mn and −1.37 for O. A line's dipole needn't follow from the mean Born charges, since their principal values run from 2.01 to 3.13 for Mn and from −2.59 to −0.68 for O.", "The remaining notes are on the crystal's structure and ground state.", "The magnetic order is undecided, since the lowest states are too close to rank with confidence.", "The gap depends on the order: in r²SCAN+U and on the same k-points, another state, with opposed spins and no net moment, has a gap that is 0.20 eV wider."]}, "run_times": {"this_property": ["r²SCAN+U finite-difference Γ-point phonons with their ground state (28 atoms, 72 k-points, spin-polarised): 25 min on 16 vCPUs (AMD EPYC).", "r²SCAN+U single point with Berry-phase polarisation, 27 runs (28 atoms, 120 k-points, spin-polarised): 40 s to 3.5 min each on 16 vCPUs (AMD EPYC), summing to 52 min.", "HSE06 single point (28 atoms, 18 k-points, spin-polarised): 15 min on 16 vCPUs (AMD EPYC).", "HSE06 DFPT permittivity and Born charges with their ground state (28 atoms, 18 k-points, further k-points of its own for the field's response, spin-polarised): 14 min on 32 vCPUs (AMD EPYC).", "r²SCAN+U finite-difference Γ-point phonons with their ground state (28 atoms, 280 k-points, spin-polarised): 3.9 h on 16 vCPUs (AMD EPYC).", "Together these used 94 vCPU-hours."]}}